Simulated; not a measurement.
{"property": "formation energy and charge levels of a defect in a 2D semiconductor or insulator", "host": "monolayer phosphorene (black phosphorus)", "formula": "P", "defect": "an adatom of I", "symbol": "I_ad", "series": ["Adatoms on monolayer phosphorene, with what is put in changing", "Monolayers with I as an adatom, with the host changing"], "method": "Plane-wave PAW DFT in our DFT code, on a free-standing monolayer that repeats only in its plane, with no symmetry and no vibrations. r²SCAN+rVV10 made 79 rough relaxations in a cell of 48 sites at one k-point, from different sites, remade bonds, random moves and net spins, and from the lowest neutral shapes among 120 relaxations in a learned potential. The search had no starts from the learned potential PET-MAD. In 3,051 other cases its starts gave a neutral form over 0.1 eV (4% of a typical gap) below the other first starts' in 1.0%, and such a form of another defect in 2.4%. That test covered only neutral states. r²SCAN+rVV10 relaxed the lowest few at each charge in the main cell of 144 sites at Γ, and HSE06, which has no dispersion here, relaxed the lowest few of those, and each charge's shape at the next. r²SCAN+rVV10 also tried HSE06's lowest. rev-vdW-DF2 relaxed only r²SCAN+rVV10's lowest, or failing that HSE06's. Each of these three functionals has its own lattice, which is held. Forces were brought under 0.025 eV/Å. The charges from −2 to +2 were tried. The screened hybrid is a single point on HSE06's structure. It is r²SCAN with a share of exact exchange that follows the sheet's calculated screening, from 7% at short range to 100% at long range. Spin–orbit coupling is only in the values that name it, which are single points with any moment along the normal. Each listed charge's lowest state in the main cell was tested by our DFT code's search for lower electronic states. A charged cell is corrected to a lone defect by our own form of the dielectric-slab correction (after Komsa and others, Phys. Rev. X 4, 031044), with r²SCAN+rVV10's static polarisabilities and the far atoms' potentials.", "lab_check_and_known_error": "This kind missed its lab check for levels, sites and ionisation energies, and passed it for the type of doping. The levels were measured by tunnelling in Mo and W dichalcogenides on substrates, while these sheets are free, and are themselves uncertain by 0.1 to 0.35 eV. With spin–orbit shifts added, HSE06's one-electron levels missed 21 measured depths by 0.30 eV on average (14% of the gap, against a mark of 10%), mostly by being shallower, and ordered 87% of clearly different pairs rightly. Its charge transition levels missed 12 by 0.29 eV (15%), the screened hybrid's by 0.27 (14%), and both ordered only 55% rightly. HSE06 had the measured type of doping in 24 of 26 cases, and the site, shape or spin in 10 of 14, some of them measured on thicker crystals, and two hosts' ionisation energies missed by 3% on average. Before doubtful measurements were set aside those were 25 of 29, 10 of 15 and, for three hosts, 6%. No formation energy was checked against a measurement. In r²SCAN+rVV10, and mostly in Mo and W dichalcogenides, a cell about twice as large moved formation energies and levels by 0.02 eV on average (under 1% of the mean energy or gap), though a shallow carrier's can move by 0.2. In that functional VASP repeated 49 formation energies to 0.02 eV on average (0.7% of their mean size), and 99 levels to under 0.01 eV (0.3% of the gap). In 59 cases from across this kind, a search with three times the starts found an HSE06 state that was over 0.1 eV lower (4% of a typical gap) at 10 of 195 charges, by up to 0.85 eV, though at none in a Mo or W dichalcogenide.", "definitions": "A defect counts as named while its guests stay near their sites and no other atom leaves its own by most of a bond. Other defects of the same atoms, such as swaps, weren't searched in full. Charge transition levels are thermodynamic, between the lowest shapes and spins found at each charge, and include the weakly screened energy of charging a sheet in vacuum. Of the band gaps, only the screened hybrid's and G₀W₀'s have that energy too, so a level just beyond another method's edge (a negative depth) can be inside a free sheet's gap. The screened hybrid's depths can be a few tenths of an eV too large, as its gap is mostly wider than G₀W₀'s and lacks spin–orbit coupling. A substrate or a dielectric would narrow the gap, and make donors and acceptors shallower. A carrier spreads over the cell if its mean weight on the outer half of the atoms is over 60% of that on all. A charge that is only such a carrier isn't counted, and a method that doesn't hold a charge has no value for its levels. A defect that is positive at mid-gap acts as a donor, and one that is negative as an acceptor, while a neutral one may still be a deep trap. There two charges are given where a level lies within 0.1 eV, and a neutral defect's spread carrier counts as given up. The screening length is 2π times the in-plane polarisability. One-electron levels are Kohn–Sham eigenvalues above that method's valence band, aligned by the far atoms with no charge correction. They're among the ten bands on either side of the last filled one, less those that spread over the cell. Without spin or spin–orbit coupling each holds two electrons. HSE06's solid reservoirs have r²SCAN+rVV10's cells, which are scaled to its own minimum unless they hold layers, chains or molecules. In a limit that is rich in one of the host's elements, the monolayer sets the other's, and no further compound is considered. A method in which the monolayer is unstable against its elements has no such limits. Heights count from the bent sheet, and nearest atoms are in Å from the defect's middle, with z along the normal. Moments are Hirshfeld's. A small v is a vacancy.", "notes": ["At the charge +2, r²SCAN+rVV10 didn't hold a further hole at the defect.", "At the charge -2, r²SCAN+rVV10 didn't hold a further electron at the defect."], "host_values": {"lattice_constants_Å": {"HSE06": [3.284, 4.583], "r²SCAN+rVV10": [3.288, 4.587], "rev-vdW-DF2": [3.309, 4.541]}, "bonds_in_HSE06_Å": {"P–P": [2.2, 2.23]}, "band_gap_eV": {"HSE06": 1.6, "screened hybrid": 2.15, "r²SCAN+rVV10": 1.03, "rev-vdW-DF2": 0.78, "r²SCAN+rVV10 with spin–orbit coupling": 1.03, "G₀W₀ from r²SCAN, on HSE06's structure": 2.18}, "valence_band_from_the_vacuum_eV": {"HSE06": -5.46, "screened hybrid": -5.76, "r²SCAN+rVV10": -5.2, "rev-vdW-DF2": -5.16, "r²SCAN+rVV10 with spin–orbit coupling": -5.2}, "static_screening_length_in_r²SCAN+rVV10_Å": 32.4}, "formation_energy_when_neutral_eV": {"from solid I (Cmce)": {"HSE06": 0.47, "r²SCAN+rVV10": 0.46, "rev-vdW-DF2": 0.39}}, "energy_released_as_the_free_neutral_atom_joins_the_sheet_eV": {"HSE06": 0.67, "r²SCAN+rVV10": 0.99, "rev-vdW-DF2": 1.12}, "charge_with_the_Fermi_level_at_mid_gap": {"HSE06": "0", "screened hybrid": "0", "r²SCAN+rVV10": "0", "rev-vdW-DF2": "0"}, "charges_stable_within_the_gap": {"HSE06": [0, -1], "screened hybrid": [1, 0, -1]}, "charge_transition_levels": [{"transition": "(+1/0)", "from_the_vacuum_eV": {"HSE06": -5.47, "screened hybrid": -5.54, "r²SCAN+rVV10": -5.49, "rev-vdW-DF2": -5.5, "r²SCAN+rVV10 with spin–orbit coupling": -5.5}, "above_the_valence_band_eV": {"HSE06": -0.01, "screened hybrid": 0.22, "r²SCAN+rVV10": -0.3, "rev-vdW-DF2": -0.34, "r²SCAN+rVV10 with spin–orbit coupling": -0.3}, "below_the_conduction_band_eV": {"HSE06": 1.6, "screened hybrid": 1.93, "r²SCAN+rVV10": 1.33, "rev-vdW-DF2": 1.12, "r²SCAN+rVV10 with spin–orbit coupling": 1.33}}, {"transition": "(0/-1)", "from_the_vacuum_eV": {"HSE06": -4.33, "screened hybrid": -4.34, "r²SCAN+rVV10": -4.36, "rev-vdW-DF2": -4.52, "r²SCAN+rVV10 with spin–orbit coupling": -4.36}, "above_the_valence_band_eV": {"HSE06": 1.13, "screened hybrid": 1.42, "r²SCAN+rVV10": 0.83, "rev-vdW-DF2": 0.64, "r²SCAN+rVV10 with spin–orbit coupling": 0.84}, "below_the_conduction_band_eV": {"HSE06": 0.47, "screened hybrid": 0.74, "r²SCAN+rVV10": 0.2, "rev-vdW-DF2": 0.15, "r²SCAN+rVV10 with spin–orbit coupling": 0.19}}], "agreement_of_the_methods": "HSE06, r²SCAN+rVV10 and rev-vdW-DF2 agree on the sign of the formation energy from the elements, and span 0.08 eV, or 17% of the largest. HSE06, screened hybrid, r²SCAN+rVV10 and rev-vdW-DF2 agree on its charge at mid-gap. From the vacuum, the 4 functionals' (+1/0) levels span 0.07 eV, or 4% of HSE06's gap. From the vacuum, the 4 functionals' (0/-1) levels span 0.19 eV, or 12% of HSE06's gap.", "states": [{"charge": 1, "method": "HSE06", "net_spin_μB": 0, "structure": "One I lies 2.26 Å beyond the sheet's outer plane of atoms, leaning from its nearest atom, with 1 P at 2.42 Å. The sheet bends by 0.2 Å across the cell.", "Bader_charges_e": ["I +0.02"], "one_electron_levels_in_the_gap_eV": {"HSE06": ["0.92: empty, 73% on P, 27% on I", "1.57: empty, 100% on P"], "r²SCAN+rVV10 with spin–orbit coupling": ["0.39 (×2): empty"]}, "charge_correction_eV": 0.64, "nearest_atoms": ["I 0.00 0.00 3.47", "P 0.00 -0.79 1.18", "P -1.74 -2.14 1.18", "P 1.74 -2.14 1.18", "P -1.66 2.69 1.22", "P 1.66 2.69 1.22"]}, {"charge": 0, "method": "HSE06", "net_spin_μB": 1, "structure": "One I lies 2.73 Å beyond the sheet's outer plane of atoms, in line with a site of P along the normal, with 1 P at 2.72 Å.", "largest_moments_μB": ["I 0.43", "P 0.21", "P 0.19"], "Bader_charges_e": ["I -0.23"], "one_electron_levels_in_the_gap_eV": {"HSE06": ["1.04: down, empty, 66% on P, 34% on I"], "r²SCAN+rVV10 with spin–orbit coupling": ["0.57: empty"]}, "nearest_atoms": ["I 0.00 0.00 3.79", "P 0.00 0.27 1.08", "P 1.67 1.73 1.10", "P -1.67 1.73 1.10", "P 3.29 0.22 1.07", "P -3.29 0.22 1.06", "P 1.64 -2.86 1.01", "P -1.64 -2.86 1.01"]}, {"charge": -1, "method": "HSE06", "net_spin_μB": 0, "structure": "One I lies 3.00 Å beyond the sheet's outer plane of atoms, leaning from its nearest atom, with 1 P at 3.03 Å.", "Bader_charges_e": ["I -0.57"], "one_electron_levels_in_the_gap_eV": {"HSE06": ["0.13: filled, 75% on I, 25% on P", "0.25: filled, 52% on I, 48% on P", "0.52: filled, 50% on I, 50% on P"], "r²SCAN+rVV10 with spin–orbit coupling": ["0.23 (×2): filled", "0.46 (×2): filled"]}, "charge_correction_eV": 0.74, "nearest_atoms": ["I 0.00 0.00 4.10", "P -0.07 -0.73 1.16", "P 1.56 0.78 1.15", "P -1.70 0.77 1.15", "P 3.21 -0.70 1.12"]}], "lowest_neutral_shapes_of_the_search": [{"method": "r²SCAN+rVV10, roughly, in the small cell", "above_the_lowest_eV": 0.0, "net_spin_μB": 1, "structure": "One I lies 2.72 Å beyond the sheet's outer plane of atoms, in line with a site of P along the normal, with 1 P at 2.71 Å."}, {"method": "r²SCAN+rVV10, roughly, in the small cell", "above_the_lowest_eV": 1.47, "net_spin_μB": 1, "structure": "One P lies 0.60 Å outwards and 0.73 Å sideways from a site of P, with 2 P at 2.20 and 2.23 Å and 1 I at 2.48 Å. From it, that site's other neighbours are 1 P at 3.16 Å. One P lies 0.82 Å inwards and 0.75 Å sideways from a site of P, with 3 P at 2.20 (×2) and 2.25 Å. From it, that site's other neighbours are 1 P at 3.18 Å. One I lies 2.67 Å beyond the sheet's outer plane of atoms, leaning from its nearest atom, with 1 P at 2.48 Å. Those two sites are 2.25 Å apart. The sheet bends by 0.2 Å across the cell."}], "run_times": ["r²SCAN+rVV10 single point in our DFT code (48 atoms): 12 s on 4 vCPUs (AMD EPYC).", "r²SCAN+rVV10 rough relaxations of the search, up to eight in turn, in our DFT code, 17 runs (49 atoms): 73 to 6,230 s each on 4 vCPUs (AMD EPYC 9755).", "relaxations with a learned potential, and not DFT (49 atoms): 2 s on one shared H100.", "r²SCAN+rVV10 single point in our DFT code, 5 runs (144 to 145 atoms): 32 to 203 s each on 16 vCPUs (AMD EPYC, AMD EPYC 9755).", "r²SCAN+rVV10 relaxation in our DFT code, 8 runs (145 atoms): 150 to 5,396 s each on 16 vCPUs (AMD EPYC 9755, Intel Xeon 6975P-C).", "HSE06 single point in our DFT code (144 atoms): 13 s on one H200.", "HSE06 relaxation in our DFT code, 8 runs (145 atoms): 12 to 36 s each on one H100.", "HSE06 search for a lower electronic state in our DFT code, 3 runs (145 atoms): 26 to 31 s each on one H100.", "r²SCAN+rVV10 search for a lower electronic state in our DFT code, 3 runs (145 atoms): 218 to 314 s each on 16 vCPUs (AMD EPYC 9755).", "screened hybrid single point in our DFT code (144 atoms): 35 s on one H200.", "screened hybrid single point with a search for a lower electronic state in our DFT code, 3 runs (145 atoms): 39 to 92 s each on one H100.", "rev-vdW-DF2 single point in our DFT code (144 atoms): 20 s on 16 vCPUs (AMD EPYC).", "rev-vdW-DF2 relaxation with a search for a lower electronic state in our DFT code, 3 runs (145 atoms): 184 to 443 s each on 16 vCPUs (AMD EPYC 9755, AMD EPYC 9845).", "r²SCAN+rVV10 spin–orbit single point in our DFT code (144 atoms): 10 s on one H100.", "r²SCAN+rVV10 spin–orbit single point with a search for a lower electronic state in our DFT code, 3 runs (145 atoms): 11 to 31 s each on one H100."]}